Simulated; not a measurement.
{"formula": "GeRuTe", "space_group": "P2_1/c", "property": "phonon spectrum", "method": {"name": "harmonic phonons by finite displacements in r²SCAN", "program": "The DFT code for the forces and phonopy 4.13 for the interpolation, with our own scripts for the force constants and sums", "known_error": "In our tests of r²SCAN on insulators without moments, the highest optical frequency at Γ, without any longitudinal shift, was typically 1.3% from the measured one (91 crystals) and the entropy at 298 K 1.2% (62), with nine in ten within about 6 and 4%, but one soft polar mode was 30% too low."}, "notes": ["The force constants are from frozen waves at 8 distinct wavevectors, on a superlattice that is at least 12 Å across.", "The LO–TO splitting is from Born charges and ε∞ found by perturbation theory with r²SCAN.", "The optical frequencies at Γ are without the shift of the longitudinal modes.", "The sums over the modes are given whether or not the crystal survives to each temperature, and leave out anharmonicity and thermal expansion.", "An instability between the calculated wavevectors could be missed, as could a weak one to a uniform strain.", "The Debye temperature is that of a Debye spectrum with the same mean frequency, and can lie far from the usual one, which rests on the sound waves.", "The dispersion's lines are in the reciprocal axes of the conventional cell, and run from Γ up to the wave that doubles the primitive cell. A point with * is interpolated, which is least sure for the lowest branches, and can make a real mode imaginary. At ζ = 0 the longitudinal modes have their shift for that direction.", "Wavevectors q are in the reciprocal axes of the conventional cell.", "The values leave out spin–orbit coupling."], "caution": "The crystal's structure or ground state is in some doubt; see the notes after the results.", "structure": {"cell": {"a": 6.218, "b": 6.501, "c": 6.538, "beta": 118.25}, "sites": [["Ge", "4e", 0.148, 0.1611, 0.2948], ["Ru", "4e", 0.2465, 0.0013, 0.9922], ["Te", "4e", 0.3361, 0.6213, 0.1601]], "relaxed_in": "r²SCAN", "starting_structure": "a calculated one from the Alexandria database"}, "values": {"has_imaginary_modes": false, "highest_frequency_cm-1": 280, "optical_frequencies_at_gamma_cm-1": [74, 77, 109, 115, 116, 129, 130, 138, 146, 162, 164, 167, 170, 175, 176, 184, 184, 191, 197, 198, 200, 201, 212, 215, 218, 222, 228, 231, 242, 247, 248, 254, 258], "highest_longitudinal_frequency_at_gamma_cm-1": 280, "frequencies_at_zone_boundary_cm-1": {"q = (0, 1/2, 0)": [67, 67, 86, 86, 99, 99, 107, 107, 135, 135, 143, 143, 150, 150, 161, 161, 164, 164, 180, 180, 196, 196, 200, 200, 212, 212, 218, 218, 230, 230, 241, 241, 254, 254, 264, 264], "q = (1/2, 0, 1/2)": [72, 72, 75, 75, 121, 121, 128, 128, 139, 139, 146, 146, 154, 154, 164, 164, 181, 181, 187, 187, 190, 190, 201, 201, 211, 211, 217, 217, 229, 229, 243, 243, 251, 251, 258, 258], "q = (1/2, 0, 0)": [73, 75, 76, 78, 122, 123, 126, 132, 138, 140, 144, 148, 149, 154, 165, 167, 175, 177, 184, 184, 185, 188, 203, 207, 211, 212, 216, 222, 225, 232, 237, 241, 248, 253, 258, 266], "q = (0, 0, 1/2)": [87, 87, 94, 94, 95, 95, 114, 114, 131, 131, 147, 147, 160, 160, 164, 164, 168, 168, 184, 184, 186, 186, 194, 194, 204, 204, 215, 215, 232, 232, 239, 239, 256, 256, 272, 272], "q = (0, 1/2, 1/2)": [91, 91, 100, 100, 107, 107, 113, 113, 115, 115, 144, 144, 157, 157, 166, 166, 176, 176, 179, 179, 191, 191, 201, 201, 209, 209, 215, 215, 241, 241, 243, 243, 253, 253, 257, 257], "q = (1/2, 1/2, 1/2)": [100, 100, 100, 100, 115, 115, 123, 123, 132, 132, 138, 138, 157, 157, 158, 158, 172, 172, 180, 180, 203, 203, 203, 203, 217, 217, 224, 224, 231, 231, 238, 238, 250, 250, 253, 253], "q = (1/2, 1/2, 0)": [101, 101, 104, 104, 115, 115, 123, 123, 131, 131, 135, 135, 157, 157, 160, 160, 177, 177, 179, 179, 193, 193, 204, 204, 218, 218, 228, 228, 231, 231, 243, 243, 246, 246, 253, 253]}, "dispersion_cm-1": {"(ζ, 0, 0)": {"ζ = 0": [0, 0, 0, 74, 77, 109, 115, 116, 129, 130, 138, 146, 162, 164, 167, 170, 175, 176, 184, 190, 197, 198, 200, 201, 212, 215, 218, 220, 227, 228, 231, 242, 248, 254, 258, 274], "ζ = 1/4*": [44, 46, 79, 81, 83, 115, 119, 123, 131, 133, 138, 144, 161, 166, 168, 172, 175, 179, 183, 185, 189, 192, 200, 207, 209, 210, 217, 222, 228, 230, 235, 241, 248, 252, 259, 271], "ζ = 1/2": [73, 75, 76, 78, 122, 123, 126, 132, 138, 140, 144, 148, 149, 154, 165, 167, 175, 177, 184, 184, 185, 188, 203, 207, 211, 212, 216, 222, 225, 232, 237, 241, 248, 253, 258, 266]}, "(0, ζ, 0)": {"ζ = 0": [0, 0, 0, 74, 77, 109, 115, 116, 130, 134, 138, 146, 162, 167, 169, 170, 175, 177, 184, 185, 191, 197, 198, 200, 201, 212, 215, 218, 222, 228, 231, 242, 247, 248, 258, 278], "ζ = 1/4*": [34, 48, 72, 82, 85, 97, 113, 116, 117, 138, 142, 146, 151, 154, 168, 175, 177, 178, 179, 183, 184, 192, 196, 205, 207, 211, 217, 218, 227, 229, 235, 243, 249, 251, 260, 273], "ζ = 1/2": [67, 67, 86, 86, 99, 99, 107, 107, 135, 135, 143, 143, 150, 150, 161, 161, 164, 164, 180, 180, 196, 196, 200, 200, 212, 212, 218, 218, 230, 230, 241, 241, 254, 254, 264, 264]}, "(0, 0, ζ)": {"ζ = 0": [0, 0, 0, 74, 77, 109, 115, 116, 129, 130, 138, 151, 162, 164, 170, 172, 175, 176, 184, 184, 191, 198, 198, 200, 201, 212, 215, 218, 224, 228, 231, 242, 248, 254, 258, 280], "ζ = 1/4*": [48, 53, 73, 84, 86, 107, 115, 116, 126, 131, 140, 143, 164, 166, 169, 169, 176, 178, 180, 183, 187, 189, 192, 198, 207, 210, 214, 216, 222, 235, 235, 240, 251, 255, 264, 278], "ζ = 1/2": [87, 87, 94, 94, 95, 95, 114, 114, 131, 131, 147, 147, 160, 160, 164, 164, 168, 168, 184, 184, 186, 186, 194, 194, 204, 204, 215, 215, 232, 232, 239, 239, 256, 256, 272, 272]}}, "density_of_states": {"bin_width_cm-1": 20, "percent_of_modes": [0, 0, 1, 2, 7, 9, 9, 10, 11, 12, 14, 9, 11, 3]}, "mean_frequency_cm-1": 175, "mean_frequency_by_element_cm-1": {"Ge": 179, "Ru": 193, "Te": 154}, "debye_temperature_of_the_mean_frequency_K": 336, "widest_gap_cm-1": 0, "zero_point_energy_meV_per_atom": 32.5, "vibrational_free_energy_meV_per_atom": {"50 K": 32, "100 K": 29, "200 K": 13, "298 K": -15, "600 K": -143, "1000 K": -371}, "vibrational_entropy_J_per_K_mol_atoms": {"50 K": 2.2, "100 K": 9.3, "200 K": 22.4, "298 K": 31.4, "600 K": 48.3, "1000 K": 60.9}, "isochoric_heat_capacity_J_per_K_mol_atoms": {"50 K": 5.7, "100 K": 15.1, "200 K": 21.7, "298 K": 23.4, "600 K": 24.5, "1000 K": 24.8}, "isochoric_specific_heat_at_298_K_J_per_g_K": 0.233, "mean_on_site_force_constant_N_per_m": {"Ge": 149, "Ru": 238, "Te": 197}, "rms_displacement_along_one_axis_at_298_K_Å": {"Ge": 0.07, "Ru": 0.057, "Te": 0.062}, "rms_displacement_along_one_axis_at_0_K_Å": {"Ge": 0.038, "Ru": 0.031, "Te": 0.031}, "rms_displacement_by_axis_at_298_K_Å": {"Ge": {"a": 0.07, "b": 0.069, "c": 0.072}, "Ru": {"a": 0.056, "b": 0.056, "c": 0.058}, "Te": {"a": 0.066, "b": 0.062, "c": 0.06}}}, "ground_state": {"method": "r²SCAN", "program": "dft", "energy_above_hull_meV_per_atom": 71, "magnetic_order": "none"}, "notes_on_the_results": {"notes": ["The zone's boundary is listed only where a wave doubles the cell. The softest mode there has 50% of its kinetic energy on Te, 25% on Ge and 25% on Ru, and moves the atoms mostly along a.", "The spectrum has no gap wider than 6 cm⁻¹.", "The remaining notes are on the crystal's structure and ground state.", "In r²SCAN, a gap as narrow as this crystal's is often half the real one, or less."]}, "run_times": {"this_property": ["r²SCAN single point, 82 runs: from 19 s (12 atoms, 256 k-points) to 2.5 min (24 atoms, 128 k-points) on 16 vCPUs, summing to 2.0 h.", "r²SCAN DFPT permittivity and Born charges with their ground state (12 atoms, 180 k-points, further k-points of its own for the field's response): 3.0 min on 16 vCPUs (Intel Xeon).", "phonopy, phonon spectrum and thermal properties from given force constants (12 atoms): 4 s on 4 vCPUs (AMD EPYC).", "phonopy, phonon density of states from given force constants (12 atoms): 2 s on 4 vCPUs (AMD EPYC).", "phonopy, phonon dispersion from given force constants (12 atoms): 2 s on 4 vCPUs (AMD EPYC).", "Together these used 33 vCPU-hours."]}}